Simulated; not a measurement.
{"material": "amorphous Ba₀.₉Lu₀.₁O₁.₀₅ on 4H-SiC", "family": "amorphous insulators on GaN and silicon carbide", "design": {"channel": "4H-SiC", "host": "Ba", "guest": "Lu", "share": 0.1, "nitrogen": 0}, "what": "one cell of amorphous Ba₀.₉Lu₀.₁O₁.₀₅", "formula": "Ba40Lu4O46", "method": "Quenched from the melt with the learned potential PET-MAD, which also gave the vibrations, and relaxed with its cell in r²SCAN (our DFT code). The gap with vibrations is from one snapshot, so its difference from the gap at rest is noisy. A gap is at Γ. It passes over one filled level for every 20 anions, and up to as many empty ones that are spread over fewer than ten atoms. Our DFT code is version 0.2.0, and VASP is version 6.6.1, in our patched build r10. PET-MAD gives forces in two ways, as the gradient of its energy and by a quicker direct prediction, which needn't agree with it. This cell was quenched with the gradient, and the glasses in the method's own check against measurements with the direct forces. The optical permittivity is from r²SCAN in VASP.", "check_against_measurements": {"summary": "Barriers for holes were compared with 18 photoemission values from three groups, mostly of simple oxides on GaN. A change of insulator within one group's values was 0.63 eV off, against 1.03 eV for predicting no change, but among the metal oxides alone it was hardly better than predicting no change. Barriers for electrons failed the same check (1.6 eV off, no better than no change), and oxynitrides, the interface's own dipole and the other properties are unchecked.", "properties": {"barrier for holes": {"bar": "missed, with an error in a change of 0.63 eV, where 0.5 was allowed and predicting no change gives 1.03", "least_change_taken_as_resolved": "0.65 eV"}}, "failed": {"barrier for electrons": "an error in a change of 1.63 eV, against a bar of 0.50 and 1.60 for predicting no change"}}, "known_limit": "Against 12 measured cases on GaN and SiC, ten of this method's conduction edges were within about 0.8 eV, as often high as low. MgO's was about 3 eV too low, and that of an oxide of Al and Ti 1.5 eV too high. So a change in the barrier for electrons between insulators was no better than predicting none.", "caveats": ["By our own rule, a cell is partly crystallised if its cations' strongest Bragg peak is over half a perfect crystal's. Glassy ones have 0.15 to 0.4 of it, and some lie between.", "The hybrid's gaps of these glasses can miss those of real films by about 2 eV either way. Silica's is 9.9 eV against a measured 8.9 (Afanas'ev and Stesmans, 2000), and MgO's barriers on GaN are 2.3 eV for holes and 0.1 for electrons, against a measured 1.2 and 2.8 (Supardan and colleagues, 2019)."], "quench_ps": 14.1, "partly_crystallised": false, "density_g_cm3": 5.539, "optical_permittivity_zz": 3.664, "gap_ev": {"r2scan": 2.105, "hse06": 3.001, "dielectric_dependent_pbe0": 3.902, "dielectric_dependent_pbe0_with_vibrations": 3.818}, "cations": {"Ba": {"anions_around": 5.0, "median_bond_angstrom": 2.667}, "Lu": {"anions_around": 4.5, "median_bond_angstrom": 2.121}}, "largest_force_left_ev_angstrom": 0.136, "structure_from_learned_potential": {"lattice_angstrom": [[13.112, 0.0, 0.0], [0.0, 13.112, 0.0], [0.0, 0.0, 13.112]], "sites_fractional": [["O", 0.3142, 0.0631, 0.7721], ["O", 0.5773, 0.1188, 0.2111], ["Ba", 0.8317, 0.098, 0.6549], ["Ba", 0.8205, 0.3597, 0.3963], ["O", 0.124, 0.6826, 0.8851], ["Ba", 0.5075, 0.7878, 0.3859], ["Ba", 0.5555, 0.51, 0.8571], ["Ba", 0.2936, 0.0214, 0.4234], ["Lu", 0.5625, 0.4751, 0.2832], ["Ba", 0.4657, 0.0479, 0.66], ["O", 0.5563, 0.9033, 0.7538], ["Ba", 0.2448, 0.5348, 0.8501], ["O", 0.0167, 0.1569, 0.5608], ["Ba", 0.4473, 0.9695, 0.1415], ["Ba", 0.2622, 0.744, 0.591], ["Ba", 0.9542, 0.9549, 0.9201], ["O", 0.9266, 0.7676, 0.381], ["O", 0.6161, 0.669, 0.7652], ["O", 0.8014, 0.9841, 0.8085], ["Ba", 0.0336, 0.4372, 0.1987], ["Ba", 0.7671, 0.4374, 0.0745], ["O", 0.9207, 0.2363, 0.7807], ["O", 0.6441, 0.6149, 0.0814], ["O", 0.8697, 0.6971, 0.7758], ["O", 0.0444, 0.8807, 0.7519], ["Ba", 0.2635, 0.8428, 0.9045], ["O", 0.1397, 0.1021, 0.3357], ["O", 0.0094, 0.4113, 0.3943], ["O", 0.7934, 0.1718, 0.3675], ["Ba", 0.143, 0.2708, 0.4181], ["O", 0.2024, 0.6726, 0.419], ["O", 0.7283, 0.6847, 0.5312], ["O", 0.6874, 0.8517, 0.3353], ["O", 0.6363, 0.1501, 0.7118], ["Ba", 0.1394, 0.0479, 0.7054], ["Ba", 0.5659, 0.5732, 0.5426], ["O", 0.6949, 0.2111, 0.9813], ["O", 0.4893, 0.3849, 0.1786], ["O", 0.2209, 0.5701, 0.1752], ["Ba", 0.6063, 0.2928, 0.5728], ["Ba", 0.2758, 0.1786, 0.9165], ["O", 0.7191, 0.4751, 0.2766], ["O", 0.2659, 0.3471, 0.3026], ["Ba", 0.7989, 0.1689, 0.158], ["Ba", 0.6427, 0.0428, 0.8728], ["Ba", 0.0286, 0.6079, 0.442], ["O", 0.1018, 0.8573, 0.1434], ["O", 0.8913, 0.8007, 0.0227], ["Ba", 0.756, 0.6544, 0.2288], ["Ba", 0.7633, 0.6846, 0.9418], ["Ba", 0.01, 0.2621, 0.9505], ["O", 0.9062, 0.5693, 0.1389], ["Ba", 0.2946, 0.4033, 0.0988], ["Ba", 0.3063, 0.5294, 0.3452], ["Ba", 0.6396, 0.0535, 0.3748], ["O", 0.3602, 0.8123, 0.0613], ["O", 0.2069, 0.9277, 0.5608], ["Ba", 0.744, 0.8288, 0.7014], ["O", 0.1081, 0.0899, 0.9416], ["Ba", 0.03, 0.8589, 0.5435], ["Ba", 0.7793, 0.5448, 0.6916], ["Ba", 0.9852, 0.3264, 0.6362], ["Ba", 0.0483, 0.6801, 0.0597], ["Ba", 0.917, 0.867, 0.1975], ["Ba", 0.241, 0.7715, 0.2344], ["Ba", 0.4512, 0.6425, 0.0884], ["O", 0.3503, 0.7203, 0.7861], ["O", 0.3882, 0.5088, 0.9619], ["Lu", 0.024, 0.7244, 0.7675], ["Ba", 0.1355, 0.0518, 0.1453], ["O", 0.066, 0.6772, 0.6222], ["Ba", 0.742, 0.299, 0.816], ["O", 0.9158, 0.3177, 0.1174], ["O", 0.7516, 0.4834, 0.8821], ["O", 0.9402, 0.0479, 0.1771], ["O", 0.8352, 0.9279, 0.5379], ["Ba", 0.4316, 0.2481, 0.3239], ["Lu", 0.4925, 0.7609, 0.7291], ["O", 0.8036, 0.3599, 0.594], ["O", 0.3552, 0.1251, 0.0803], ["O", 0.4879, 0.6167, 0.2999], ["Ba", 0.9523, 0.071, 0.3917], ["O", 0.1733, 0.3651, 0.9453], ["O", 0.474, 0.1205, 0.4725], ["Ba", 0.5267, 0.2318, 0.0707], ["Lu", 0.7885, 0.8049, 0.4468], ["O", 0.5875, 0.4424, 0.6821], ["O", 0.3762, 0.9006, 0.305], ["O", 0.5251, 0.4023, 0.4183], ["O", 0.4619, 0.7377, 0.5734]]}, "structure_after_r2scan": {"lattice_angstrom": [[13.451, -0.378, -0.453], [-0.378, 12.159, 0.083], [-0.453, 0.083, 12.729]], "sites_fractional": [["O", 0.2805, 0.09, 0.5767], ["O", 0.6279, 0.1129, 0.1329], ["Ba", 0.8202, 0.1293, 0.6596], ["Ba", 0.8464, 0.3713, 0.3744], ["O", 0.1137, 0.6148, 0.8864], ["Ba", 0.4873, 0.8084, 0.3879], ["Ba", 0.5809, 0.493, 0.8805], ["Ba", 0.2405, 0.9224, 0.4354], ["Lu", 0.5411, 0.4995, 0.3391], ["Ba", 0.4679, 0.0638, 0.6281], ["O", 0.4645, 0.9963, 0.8573], ["Ba", 0.2674, 0.5175, 0.8636], ["O", 0.0165, 0.1419, 0.5735], ["Ba", 0.4686, 0.9741, 0.0988], ["Ba", 0.1853, 0.7015, 0.6304], ["Ba", 0.9537, 0.9345, 0.9213], ["O", 0.8798, 0.7627, 0.3928], ["O", 0.5681, 0.7218, 0.843], ["O", 0.7851, 0.9865, 0.8243], ["Ba", 0.07, 0.3743, 0.2353], ["Ba", 0.8221, 0.4421, 0.0556], ["O", 0.9308, 0.2538, 0.7849], ["O", 0.6761, 0.5814, 0.0493], ["O", 0.8297, 0.7156, 0.7254], ["O", 0.0351, 0.8143, 0.7874], ["Ba", 0.2039, 0.8201, 0.9156], ["O", 0.1232, 0.0419, 0.3342], ["O", 0.053, 0.4058, 0.4365], ["O", 0.8374, 0.1761, 0.311], ["Ba", 0.1722, 0.2148, 0.4575], ["O", 0.2271, 0.6881, 0.4282], ["O", 0.6506, 0.7285, 0.5199], ["O", 0.6472, 0.8682, 0.3038], ["O", 0.6382, 0.1838, 0.7054], ["Ba", 0.138, 0.0318, 0.6907], ["Ba", 0.51, 0.6266, 0.6237], ["O", 0.6862, 0.3172, 0.9503], ["O", 0.4844, 0.3666, 0.2496], ["O", 0.1945, 0.5354, 0.1827], ["Ba", 0.6086, 0.323, 0.5558], ["Ba", 0.3202, 0.155, 0.8976], ["O", 0.6983, 0.5031, 0.3618], ["O", 0.2485, 0.3002, 0.2995], ["Ba", 0.836, 0.1464, 0.1157], ["Ba", 0.6444, 0.1034, 0.8857], ["Ba", 0.0324, 0.615, 0.4075], ["O", 0.1307, 0.8213, 0.1115], ["O", 0.8892, 0.7638, 0.0672], ["Ba", 0.7754, 0.6512, 0.2267], ["Ba", 0.7628, 0.7148, 0.9197], ["Ba", 0.0485, 0.2311, 0.938], ["O", 0.9271, 0.534, 0.2395], ["Ba", 0.3092, 0.3797, 0.1126], ["Ba", 0.2948, 0.5039, 0.3733], ["Ba", 0.662, 0.0816, 0.3329], ["O", 0.3772, 0.7968, 0.0232], ["O", 0.1138, 0.8718, 0.5653], ["Ba", 0.682, 0.856, 0.6946], ["O", 0.1621, 0.0409, 0.91], ["Ba", 0.9386, 0.8343, 0.6066], ["Ba", 0.7773, 0.5726, 0.5748], ["Ba", 0.0044, 0.3623, 0.6279], ["Ba", 0.0373, 0.6184, 0.0655], ["Ba", 0.9821, 0.8665, 0.208], ["Ba", 0.2804, 0.7375, 0.1989], ["Ba", 0.5008, 0.6529, 0.0736], ["O", 0.319, 0.7209, 0.7766], ["O", 0.4262, 0.4814, 0.9804], ["Lu", 0.9772, 0.6439, 0.7905], ["Ba", 0.1779, 0.0441, 0.1392], ["O", 0.9993, 0.5913, 0.6344], ["Ba", 0.789, 0.3754, 0.79], ["O", 0.9541, 0.309, 0.0838], ["O", 0.8833, 0.5492, 0.8971], ["O", 0.9851, 0.036, 0.0943], ["O", 0.787, 0.9604, 0.5188], ["Ba", 0.3985, 0.1765, 0.3096], ["Lu", 0.4486, 0.8238, 0.8112], ["O", 0.8136, 0.354, 0.574], ["O", 0.3758, 0.1602, 0.0893], ["O", 0.4612, 0.6334, 0.2748], ["Ba", 0.9504, 0.0497, 0.4134], ["O", 0.2206, 0.3231, 0.9257], ["O", 0.5337, 0.1453, 0.4544], ["Ba", 0.5529, 0.2887, 0.0896], ["Lu", 0.7432, 0.8251, 0.4274], ["O", 0.6364, 0.4937, 0.6881], ["O", 0.3739, 0.9333, 0.2743], ["O", 0.4711, 0.4814, 0.4799], ["O", 0.4862, 0.8542, 0.6508]]}, "run_times": ["r²SCAN and HSE06 on the channel's crystal in our DFT code (8 atoms): 8 s on 16 vCPUs (Intel Xeon).", "melt and quench of the insulator on the channel with PET-MAD, 10 runs (264 atoms): 1,181 to 5,324 s each on 16 vCPUs (AMD EPYC).", "r²SCAN relaxation of the stack in our DFT code, 10 runs (360 atoms): 387 to 1,243 s each on 16 vCPUs (AMD EPYC, Intel Xeon).", "melt, quench and vibrations of the glass with PET-MAD, on its energy's gradient, 6 runs (90 atoms): 2,206 to 3,246 s each on 4 vCPUs (AMD EPYC).", "r²SCAN relaxation of the glass in our DFT code, 6 runs (90 atoms): 329 to 1,284 s each on 16 vCPUs (AMD EPYC, Intel Xeon).", "levels of the glass in our DFT code, once with HSE06 and twice with dielectric-dependent PBE0, 6 runs (90 atoms): 403 to 1,013 s each on 16 vCPUs (AMD EPYC, Intel Xeon)."]}